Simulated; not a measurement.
{"formula": "SnMo6S8", "space_group": "R-3", "property": "orbital make-up of the electronic states", "method": {"name": "r²SCAN, with Löwdin's projections of the states", "program": "our DFT code", "known_error": "In our tests on 61 crystals, our DFT code and VASP agreed within 0.05 eV on a centre and 1 point on a share nine times in ten, but another choice of orbitals often changes a share by 10 to 60% of itself, and typically moves a centre by 0.1 eV, or by 0.3 for an early metal's d and 0.7 for a metal's p."}, "notes": ["Our DFT code projects the states on free atoms' orbitals, made orthogonal by Löwdin's method, and our own script averages over energy, so counts and shares are approximate.", "A shell's centre is the mean energy of the middle 80% of its filled states, over all its element's atoms, and its marks are the means around their 10% and 90% points. Its count includes its share of the bonds, so a formally empty shell has one too.", "Energies are from the Fermi level, and states are counted down to −17 eV. A shell may have gaps between its marks, so its centre is a mean and needn't be a level. Weight in a distant band can pull a mark far out, and the centre too.", "Densities of states are of both spins, and are converged to about 5%, except beside narrow peaks and in dips. Those at the Fermi level are averaged over about 0.1 eV, so beside a steep edge they take in its tail.", "The rest of the states lies in shells that aren't named, such as most elements' outer s, or in no orbital, as between the atoms. Most metals' empty p shells aren't projected on, so their neighbours' counts and shares take in part of that weight.", "These states are calculated without spin–orbit coupling, which would split Sn 5p."], "values": {"filled_shells": {"Sn 5s": {"electrons_per_atom": 1.9, "centre_eV": -6.01, "lower_mark_eV": -8.6, "upper_mark_eV": -1.7}, "Sn 5p": {"electrons_per_atom": 1.5, "centre_eV": null, "lower_mark_eV": null, "upper_mark_eV": -0.7}, "Mo 4d": {"electrons_per_atom": 5.1, "centre_eV": -2.62, "lower_mark_eV": -6.9, "upper_mark_eV": -0.4}, "S 3p": {"electrons_per_atom": 4.5, "centre_eV": -3.74, "lower_mark_eV": -5.8, "upper_mark_eV": -1.4}}, "states_at_the_fermi_level_per_eV_per_atom": 0.7, "mean_states_per_eV_per_atom_in_ranges_from_the_fermi_level": {"−1.5 to 0 eV": 0.71, "−0.3 to 0 eV": 0.72, "0 to 0.3 eV": 0.45, "0 to 1.5 eV": 0.13}, "shares_at_the_fermi_level_percent": {"Mo 4d": 66, "S 3p": 27, "Sn 5p": 2, "Sn 5s": 1, "the rest": 5}, "states_at_the_fermi_level_per_eV_per_atom_of_its_element": {"Sn 5s": 0.081, "Sn 5p": 0.18, "Mo 4d": 1.15, "S 3p": 0.35}}, "structure": {"cell": {"a": 9.273, "c": 11.417}, "sites": [["Sn", "3a", 0, 0, 0], ["Mo", "18f", 0.014, 0.1719, 0.4031], ["S", "6c", 0, 0, 0.2418], ["S", "18f", 0.0085, 0.3774, 0.2516]], "relaxed_in": "r²SCAN", "starting_structure": "a calculated one from the Materials Project"}, "ground_state": {"method": "r²SCAN", "program": "our DFT code", "energy_above_hull_meV_per_atom": 29, "magnetic_order": "none"}, "notes_on_the_results": {"notes": ["Part of Sn 5p lies far down, among the s bands, which pull its lower mark down to −13.1 eV, and can pull its centre too, which comes out at −4.87 eV, so neither is given as a value.", "Within 1.5 eV of the Fermi level the density of states, per eV and atom and averaged over about 0.1 eV, is highest (1.10) at −0.80 eV. It stays above half of that from −1.03 to +0.13 eV. Unaveraged, it is under 0.002, as in a gap or a very light band, from about +0.33 to +1.33 eV.", "The remaining notes are on the crystal's structure and ground state.", "The ground state's Fermi level lies about 0.3 eV below a gap of about 1.1 eV, with 2 holes between them for every 15 atoms."]}, "run_times": {"this_property": ["Our DFT code, r²SCAN single point with density of states (15 atoms, 6×6×6 k-mesh, 10×10×10 k-mesh for the density of states): 24 s on 16 vCPUs (AMD EPYC)."]}}